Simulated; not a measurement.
{"formula": "Al2SbAs", "space_group": "P-4m2", "property": "point defect", "of": {"defect": "As vacancy"}, "method": {"name": "HSE06 supercell at one k-point, with the atoms relaxed from where r²SCAN+rVV10 left them after a search in PBEsol, and corrected for its size, with r²SCAN+rVV10's changes of energy in a larger supercell of 96 atoms", "program": "VASP 6.6.1, with our DFT code for the band gap and the permittivities, and pydefect 0.10.1 for the correction", "known_error": "Seven anion vacancies' levels were 0.5 eV from measured ones on average; those tests had no larger supercell and no relaxation in the hybrid."}, "notes": ["Charges from +3 to −3 were calculated, in a supercell of 48 atoms whose images lie 11.1 Å apart. There, at one mean-value k-point, away from Γ, VASP relaxed 19 defect structures with PBEsol, and then, with r²SCAN+rVV10, the best at each charge that the defect held. A relaxation stops, often at its first step in the second functional, once it is predicted to gain under 4 meV more in the first or 8 meV in the second, and that gain is counted. One that runs out of steps may have up to 50 meV left. The size correction (after Kumagai and Oba) uses a static permittivity of 11.0 to 11.2 by axis.", "VASP then relaxed the perfect cell and six of the defect's structures in HSE06, on the same lattice but without dispersion forces. The perfect cell's atoms moved by up to 0.01 Å, which gained 0.01 eV, and the defect's structures were given the same moves beforehand. The valence-band top is the perfect cell's highest level, moved by r²SCAN's step from its k-point to the true top. The gap of 1.38 eV is HSE06's by our DFT code on r²SCAN's structure, plus the 0.05 eV by which relaxing widened it at the cell's k-point. These values leave out spin–orbit coupling, which narrows the ground state's gap by 0.17 eV.", "The remaining notes are on the crystal's structure and ground state.", "Without spin–orbit coupling, a narrow gap in r²SCAN+rVV10 of a compound of Sb, Te, Hg or Tl can be too wide as well as too narrow.", "With spin–orbit coupling a gap in r²SCAN+rVV10 is usually too narrow, so it needn't be nearer the real one than the gap without."], "values": {"host_band_gap_eV": 1.38, "stable_charges": [1, -1], "transition_levels": [{"charges": "+1/-1", "above_valence_band_eV": 0.76, "below_conduction_band_eV": 0.62}]}, "structure": {"cell": {"a": 4.177, "c": 5.92}, "sites": [["Al", "2g", 0, 0.5, 0.2692], ["Sb", "1a", 0, 0, 0], ["As", "1c", 0.5, 0.5, 0.5]], "relaxed_in": "r²SCAN+rVV10", "starting_structure": "an ordered model of a disordered alloy, made by putting other elements into a structure from the Materials Project or the Crystallography Open Database and relaxing it with the learned potential PET-OMat"}, "ground_state": {"method": "r²SCAN+rVV10", "program": "our DFT code", "energy_above_hull_meV_per_atom": 37, "magnetic_order": "none"}, "repeats": [{"of": "the study of a defect in HSE06", "report": ["Our DFT code repeated one HSE06 run for each charge that counts (but not −3, far from stable in VASP), on the structure that was picked from VASP's runs, with its own PAW files. Counting from the valence-band top, it has (+1/−1) at 0.70 eV (0.76 eV). The defect's emission peaks at 0.42 eV (0.40 eV). The band is 0.36 eV wide (0.35 eV) at 300 K, but that keeps the phonons' energy from VASP's forces. The light is that of the transition that was picked from VASP's levels, and its relaxation is 0.43 eV (0.40 eV). VASP's values are in brackets. The relaxations, the gap, the step from the supercell's k-point to the true valence-band top and the permittivity weren't repeated. Our DFT code's orbitals weren't examined, so VASP's runs decide which states count. The larger supercell wasn't repeated, so our DFT code's energies are the first one's, with the changes that VASP found in the larger.", "The light's figures are only for information in both codes.", "The repeat doesn't remove any doubt that the notes give."], "run_times": {"this_calculation": ["Our DFT code, HSE06 single point, 7 runs (1 k-point): from 39 s (48 atoms) to 3.3 min (47 atoms, charged cell) on 16 vCPUs, summing to 11 min.", "pydefect, finite-size charge corrections, 5 runs: 2 s each on 4 vCPUs (AMD EPYC), summing to 10 s.", "Our DFT code, r²SCAN+rVV10 single point with band energies (4 atoms, 245 k-points, bands at 26 k-points): 8 s on 4 vCPUs (AMD EPYC).", "Together these used 2.9 vCPU-hours."]}}], "notes_on_the_results": {"notes": ["With r²SCAN+rVV10, VASP also relaxed the states that are stable or nearly so in a larger supercell, of 96 atoms whose images lie 14.5 Å apart, and corrected them likewise. That changed their energies by −0.02 eV at +1, −0.13 eV at 0, −0.31 eV at −1 and −0.37 eV at −2. HSE06 wasn't run in that cell, and its energies at those charges are given the same changes. A still larger cell might move a level by up to as much again, either way.", "As the Fermi level rises through the gap, the defect's charge goes from +1 to −1. (+1/−1) lies 0.76 eV above the valence-band top and 0.62 eV below the conduction-band bottom. It takes more than one electron at once (negative U), and there the charge 0 lies 0.19 eV higher.", "Counting from the valence-band top, the study from r²SCAN+rVV10's energies, in HSE06's gap of 1.33 eV on r²SCAN's structure, has (+1/−1) at 0.61 eV.", "At a charge of +1, its 4 nearest Al (at first 2.50 Å away) move by up to 0.6 Å outwards and 0.4 Å inwards. At a charge of −1, its 4 nearest Al (at first 2.50 Å away) move about 0.35 Å inwards.", "The defect's own relaxation in HSE06 gained 0.03 eV at +2, 0.02 eV at +1, 0.04 eV at 0, 0.01 eV at −1, 0.02 eV at −2 and 0.01 eV at −3.", "The following capture's numbers are only for information, and aren't settled, since one of its two states isn't counted as stable. At a charge of 0 the defect can capture an electron from the conduction-band bottom, which frees 0.80 eV. The atoms then move, by 3.5 amu^½ Å in mass-weighted distance, and give 0.40 eV to phonons, so the emission peaks at 0.40 eV. Of that relaxation, 0.04 eV is the correction for the cell's size, mostly for the ions' polarisation beyond it. The motion and its forces are only those within the cell. By the forces that set off that motion, the phonons' mean energy is 23 meV, and so the Huang–Rhys factor is 17. That makes the band 0.22 eV wide at half its height in the cold, and 0.35 eV at 300 K. The two states' parabolas cross 0.10 eV up, which is the classical barrier to capture without light. Any error in HSE06's gap passes into these energies. This capture is at the level (0/−1), 0.58 eV above the valence-band top and 0.80 eV below the conduction-band bottom. That isn't among the levels above, since the state at a charge of 0 misses being stable by 0.19 eV where it comes nearest. In that state, with one unpaired electron and 64% of the atoms' spin on three Al, four Sb and one As, its 4 nearest Al (at first 2.50 Å away) move about 0.25 Å inwards."]}, "run_times": {"this_property": ["Our DFT code, r²SCAN single point, 2 runs (4 atoms): 5 s (96 k-points) and 9 s (392 k-points) on 4 vCPUs (AMD EPYC).", "Our DFT code, r²SCAN single point with band energies, 3 runs (4 atoms): from 5 s (96 k-points, bands at 78 k-points) to 5 s (245 k-points, bands at 4 k-points) on 4 vCPUs (AMD EPYC), summing to 15 s.", "Our DFT code, HSE06 single point with band energies (4 atoms, 245 k-points, bands at 4 k-points): 29 s on 16 vCPUs (AMD EPYC).", "Our DFT code, r²SCAN DFPT Γ-point phonons, permittivity and Born charges with their ground state (4 atoms, 216 k-points, 1,000-point k-mesh for the density and further k-points of its own for the field's response): 54 s on 4 vCPUs (AMD EPYC).", "pydefect, finite-size charge corrections, 31 runs: 1 to 3 s each on 4 vCPUs, summing to 62 s.", "Its runs, timed or not, include those on the perfect crystal, and the semilocal search for the defect's structures."]}}